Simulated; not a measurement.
{"formula": "K3AcNp2Te6", "space_group": "C2/m", "property": "relaxed structure and formation energy", "method": {"name": "r²SCAN+rVV10", "program": "dft", "known_error": "On compounds of Pa to Cm in our tests, with or without rVV10, it missed over 50 measured formation enthalpies by 0.07 to 0.08 eV per atom and 147 volumes by 2.2% on average. Its competing phases and elements may have used any of our builds."}, "notes": ["A learned potential took the relaxation's first steps, and DFT finished it. No distortion of lower symmetry was looked for, except any that an order of spins or orbitals brings, so the crystal may be unstable against one.", "In our tests the cohesive energies of Th to Cm missed by up to 1 eV per atom.", "A label such as K1 counts that element's sites, in the structure's order.", "The formation energy is relative to bcc K, fcc Ac, α-Np and trigonal Te.", "Our list of phases has no other structure of this formula, so none was compared.", "A partly filled 5f shell has several states in r²SCAN, and a calculation can end in one that is up to 0.1 eV per atom above the lowest, with another gap and another ranking of the magnetic orders.", "The moments on neptunium are the spins alone, without the orbital moment, which opposes the spin and is usually as large or larger. The real moments on neptunium, and their order, may be quite different, or they may vanish.", "Actinium and neptunium have no stable isotopes, so this crystal is radioactive.", "With moments on an open 5f shell, the gap in r²SCAN+rVV10 was typically one to two thirds of HSE06's in our tests, both without spin–orbit coupling, which may narrow them.", "r²SCAN+rVV10 can choose the wrong magnetic order, or give one to a crystal that really has none."], "caution": "Some of these results are doubtful; see the notes after them.", "values": {"formation_energy_eV_per_atom": -1.538, "energy_above_hull_meV_per_atom": 6, "cohesive_energy_eV_per_atom": 4.16, "band_gap_eV": 1.0, "gap_is_direct": false, "least_direct_gap_eV": 1.24, "density_g_per_cm3": 5.74, "volume_Å3_per_atom": 38.16, "magnetic_order": "ferromagnetic", "kind_of_order_is_decided_in_this_method": false, "net_moment_μB_per_formula_unit": 8.0, "dimensions_of_bonding": 3, "is_polar": false, "nearest_neighbours_Å": {"Np–Te": 3.19, "Ac–Te": 3.31, "K–Te": 3.45}, "neighbours": {"K1": "6 Te (2 at 3.45 and 4 at 3.55 Å) [KTe₆ octahedron, angles 82 to 98°]", "K2": "6 Te (2 at 3.47, 2 at 3.53 and 2 at 3.56 Å) [KTe₆ octahedron, angles 81 to 99°]", "Ac": "6 Te at 3.31 Å [AcTe₆ octahedron, angles 86 to 94°]", "Np": "6 Te at 3.19 Å [NpTe₆ octahedron, angles 85 to 92°]", "Te1": "2 Np at 3.19 Å, 1 Ac at 3.31 Å and 3 K (1 at 3.45 and 2 at 3.53 Å)", "Te2": "2 Np at 3.19 Å, 1 Ac at 3.31 Å and 3 K (1 at 3.47, 1 at 3.55 and 1 at 3.56 Å)"}, "lowest_mixture_of_other_formulas": [{"formula": "KNpTe2", "space_group": "R-3m", "share_of_atoms": 0.667, "formation_energy_eV_per_atom": -1.435, "structure_is_from": "Alexandria"}, {"formula": "KAcTe2", "space_group": "R-3m", "share_of_atoms": 0.333, "formation_energy_eV_per_atom": -1.76, "structure_is_by_analogy": true}], "energy_above_that_mixture_meV_per_atom": 6}, "structure": {"cell": {"a": 8.074, "b": 14.015, "c": 8.537, "beta": 108.54}, "sites": [["K", "2a", 0, 0, 0], ["K", "4g", 0, 0.3368, 0], ["Ac", "2d", 0, 0.5, 0.5], ["Np", "4h", 0, 0.1673, 0.5], ["Te", "4i", 0.2271, 0, 0.7193], ["Te", "8j", 0.2465, 0.3275, 0.7207]], "relaxed_in": "r²SCAN+rVV10", "before_relaxation": {"source": "a calculated one from the Alexandria database", "space_group": "C2/m", "cell": {"a": 8.086, "b": 14.008, "c": 8.665, "beta": 108.19}, "sites": [["K", "2a", 0, 0, 0], ["K", "4g", 0, 0.3371, 0], ["Ac", "2d", 0, 0.5, 0.5], ["Np", "4h", 0, 0.1671, 0.5], ["Te", "4i", 0.223, 0, 0.7139], ["Te", "8j", 0.2461, 0.3259, 0.7146]]}}, "notes_on_the_results": {"notes": ["The hull is built from a list of measured and predicted phases of these elements, in the same method. Most of those were relaxed by a learned potential and then loosely by DFT, which in a few left the potential's cell as it was. Where a further search of such a phase's structure and magnetic order ended lower and lowers the hull, that result counts.", "Through its 6 Te, Ac shares edges with 6 Np. Through its 6 Te, Np shares edges with 3 Ac and 3 Np. That count leaves out K.", "The magnetic order is undecided, since the states that were compared may fill their orbitals differently.", "The band gap is indirect, from Γ to the zone-boundary point k = (0, 1, 0). Both edges of the gap belong to the majority spin. The least direct gap within one spin lies at the zone-boundary point k = (0, 1, 0). Spin–orbit coupling, which is left out, splits the 5f bands of neptunium, and may change the band gap markedly. Here k is in the reciprocal axes of the conventional cell.", "Its bands and formation energy have no values with spin–orbit coupling, since the further runs for that didn't find the crystal's gap again, even without the coupling. In r²SCAN+rVV10 their gaps are 0.68 eV with it and 0.88 eV without it, on their own k-mesh."]}, "run_times": {"relaxation_and_ground_state": ["The learned potential PET-OMat, first guess at the structure, which DFT may not use (12 atoms): 8 s on 4 vCPUs (Intel Xeon).", "r²SCAN+rVV10 single point, 4 runs (12 atoms, spin-polarised): from 1.8 min to 2.6 min (both of those: 3×3×3 k-mesh, light settings) on 4 vCPUs (Intel Xeon), summing to 8.8 min.", "r²SCAN+rVV10 single point, 9 runs (spin-polarised, light settings): from 27 s (24 atoms, 12 k-points) to 1.7 min (24 atoms, 18 k-points) on 16 vCPUs, summing to 9.1 min.", "r²SCAN+rVV10 single point, 2 runs (24 atoms, 48 k-points, spin-polarised): 10 min to 1.8 h each on 32 vCPUs (Intel Xeon).", "r²SCAN+rVV10 relaxation, with its SCF unconverged, 5 runs (spin-polarised): from 6.5 min (12 atoms, 128 k-points, 3 steps) to 70 min (24 atoms, 64 k-points, 1 step) on 16 vCPUs, summing to 1.9 h.", "r²SCAN+rVV10 relaxation, 4 runs (spin-polarised): from 8.2 min (24 atoms, 12 k-points, 4 steps) to 24 min (12 atoms, 45 k-points, 9 steps) on 16 vCPUs (Intel Xeon), summing to 65 min.", "r²SCAN+rVV10 relaxation, 6 runs (spin-polarised): from 8.4 min (12 atoms, 100 k-points, 2 steps) to 84 min (24 atoms, 64 k-points, 2 steps) on 32 vCPUs (Intel Xeon), summing to 4.4 h.", "r²SCAN+rVV10 single point with band energies, 4 runs (12 atoms, spin-polarised): from 74 s (3×3×3 k-mesh, bands at 13 k-points) to 15 min (128 k-points, bands at 46 k-points) on 16 vCPUs (Intel Xeon), summing to 22 min.", "r²SCAN+rVV10 single point with band energies (12 atoms, 128 k-points, bands at 118 k-points, spin-polarised): 12 min on 32 vCPUs (Intel Xeon).", "r²SCAN+rVV10+SOC single point with band energies, 2 runs (12 atoms, 3×3×3 k-mesh): 9.2 min (bands at 13 k-points) and 12 min (with a search for the band edges over many further k-points) on 16 vCPUs.", "Together these used 272 vCPU-hours."]}}